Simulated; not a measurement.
{"formula": "AuP2O6", "space_group": "C2/c", "property": "band gap and magnetic moments under pressure", "method": {"name": "r²SCAN, from cells of slightly less and more volume with the shape and atoms relaxed, at 0 K", "program": "dft", "known_error": "In our tests of r²SCAN on nine mostly stiff crystals without moments, the gap's dE/d ln V was on average 1.0 eV from the measured one and its dE/dP 7 meV per GPa, though a soft crystal's error per GPa can be many times that, and those tests say nothing of a magnet's slopes."}, "notes": ["The slopes leave out spin–orbit coupling, which can change them.", "The remaining notes are on the crystal's structure and ground state.", "r²SCAN can choose the wrong magnetic order, or give one to a crystal that really has none."], "caution": "Some of these results are doubtful; see the notes after them.", "values": {"gap_slope_with_pressure_meV_per_GPa": -14.8, "gap_slope_with_log_volume_eV": 0.33, "least_direct_gap_slope_with_log_volume_eV": 0.22, "log_moment_slope_with_log_volume": 0.03, "hydrostatic_bulk_modulus_GPa": 22.3}, "structure": {"cell": {"a": 9.276, "b": 12.212, "c": 4.6, "beta": 96.28}, "sites": [["Au", "4e", 0, 0.2195, 0.25], ["P", "8f", 0.2243, 0.4258, 0.451], ["O", "8f", 0.1163, 0.0946, 0.4956], ["O", "8f", 0.1213, 0.3373, 0.515], ["O", "8f", 0.1838, 0.4658, 0.1233]], "relaxed_in": "r²SCAN", "starting_structure": "a calculated one from the Alexandria database"}, "ground_state": {"method": "r²SCAN", "program": "dft", "energy_above_hull_meV_per_atom": 40, "band_gap_eV": 1.25, "band_gap_with_spin_orbit_eV": 1.17, "magnetic_order": "antiferromagnetic"}, "notes_on_the_results": {"notes": ["With 2% less and more volume (steps of 0.02 in ln V), and the shape and atoms relaxed, in the same magnetic order, the pressure changes by +0.49 and −0.40 GPa, which is a bulk modulus of 22.3 GPa. Each 1% of volume changes a by 0.79%, b by 0.08% and c by 0.23%, and the angles too.", "The r²SCAN gap changes by −6 meV when squeezed and by +7 meV when stretched, so dE/d ln V is 0.33 eV and dE/dP is −14.8 meV per GPa.", "The least direct gap changes by −5 meV when squeezed and by +4 meV when stretched, so its dE/d ln V is 0.22 eV and its dE/dP is −9.9 meV per GPa.", "The integral of the spin density's size, which is 0.12 μB per atom, changes by −0.07% when squeezed and by +0.05% when stretched, so d ln m/d ln V is 0.03.", "In this method a strain lowers the structure's energy, so it is mechanically unstable, and these results are for it with its symmetry kept.", "A slope of under 1 eV in the volume is within the method's error, so even its sign is unsure.", "The remaining notes are on the crystal's structure and ground state.", "Without a U, the gap in r²SCAN of a compound with moments on an open d shell can be several times too narrow."]}, "run_times": {"this_property": ["r²SCAN relaxation in a fixed cell, 9 runs (18 atoms, 144 k-points, spin-polarised): from 43 s (3 steps) to 2.1 min (7 steps) on 16 vCPUs (Intel Xeon), summing to 12 min.", "r²SCAN single point with band energies, 3 runs (18 atoms, 144 k-points, spin-polarised): from 36 s (bands at 53 k-points) to 68 s (bands at 57 k-points) on 16 vCPUs (Intel Xeon), summing to 2.5 min.", "Together these used 3.9 vCPU-hours."]}}